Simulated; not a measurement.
{"formula": "KRuBr5", "space_group": "P-1", "property": "effective masses", "method": {"name": "r²SCAN+rVV10 without spin–orbit coupling or phonons, as the bare bands' conductivity masses, averaged over each edge's carriers at 300 K", "program": "The DFT code and BoltzTraP2 26.3.1"}, "notes": ["A carrier's mass is the harmonic mean over directions.", "The distance to the next band is the least at one k-point, among the states within 0.1 eV of the edge.", "The moments are held in their order, which a real crystal may have lost at 300 K. Another order, even of nearly the same energy, can halve or double a heavy mass.", "Values are capped at 50 mₑ. A heavier mass is only rough, and the interpolation's noise can make it far too light.", "The remaining notes are on the crystal's structure and ground state.", "Without a U, the gap in r²SCAN+rVV10 of a compound with moments on an open d shell can be several times too narrow.", "r²SCAN+rVV10 can choose the wrong magnetic order, or give one to a crystal that really has none."], "caution": "Some of these results are doubtful; see the notes after them.", "structure": {"cell": {"a": 7.085, "b": 7.124, "c": 9.143, "alpha": 97.41, "beta": 105.91, "gamma": 110.44}, "sites": [["K", "2i", 0.2566, 0.5994, 0.3052], ["Ru", "1a", 0, 0, 0], ["Ru", "1b", 0, 0, 0.5], ["Br", "2i", 0.1745, 0.0664, 0.2941], ["Br", "2i", 0.1779, 0.7575, 0.9679], ["Br", "2i", 0.1926, 0.3821, 0.6205], ["Br", "2i", 0.3149, 0.9483, 0.6463], ["Br", "2i", 0.3207, 0.2871, 0.0154]], "relaxed_in": "r²SCAN+rVV10", "starting_structure": "a calculated one from the Alexandria database"}, "values": {"electron_mass_mₑ": "over 50", "electron_masses_by_direction_mₑ": {"at 20° from [101]": "over 50", "at 11° from [11−1]": "over 50", "at 18° from [011]": "over 50"}, "electron_density_of_states_mass_mₑ": 13, "effective_density_of_conduction_states_at_300_K_per_cm3": 1.2e+21, "distance_to_the_next_conduction_band_of_its_spin_eV": 0.06, "hole_mass_mₑ": 16, "hole_masses_by_direction_mₑ": {"at 8° from the normal to the bc plane": 12, "at 14° from [01−1]": 17, "at 26° from [011]": 26}, "hole_density_of_states_mass_mₑ": 8.4, "effective_density_of_valence_states_at_300_K_per_cm3": 6.1e+20, "distance_to_the_next_valence_band_of_its_spin_eV": 0.14}, "ground_state": {"method": "r²SCAN+rVV10", "program": "dft", "energy_above_hull_meV_per_atom": 31, "magnetic_order": "antiferromagnetic"}, "notes_on_the_results": {"notes": ["Electrons: 61 mₑ at 20° from [101], 80 at 11° from [11−1] and 100 at 18° from [011], with a harmonic mean of 78. Their density-of-states mass, with all bands and valleys, is 13.4 mₑ. At the edge's own wavevector, the next band of its spin lies 0.11 eV higher. Among the states within 0.1 eV of the edge, that vertical distance falls to about 0.06 eV.", "The gap of these bands, 0.30 eV, is well under HSE06's, 1.27, so their edges may be other states than the real ones, or have other shapes.", "The magnetic cell is twice as large as the crystal's primitive cell. That folds the bands, so the next band can be the same one, brought from another wavevector.", "The remaining notes are on the crystal's structure and ground state.", "The crystal's relaxation began in space group C2/c with 14 atoms in the primitive cell, and didn't keep that symmetry.", "The ground state leaves out spin–orbit coupling, which is strong on Ru, and can change or remove the moments, and with them the order and any gap."], "on_the_method": {"known_error": "We have no test on magnets or on bands as narrow as its electrons' and holes', whose masses depend strongly on the functional, and whose real carriers often hop as small polarons."}}, "run_times": {"this_property": ["r²SCAN+rVV10 single point with band energies, 6 runs (28 atoms, 64 k-points, spin-polarised): from 38 s (bands at 7 k-points) to 6.3 min (bands at 320 k-points) on 16 vCPUs (Intel Xeon), summing to 16 min.", "BoltzTraP2, band interpolation and Boltzmann transport (28 atoms, 18 bands, 274 irreducible k-points): 9 s on 4 vCPUs (Intel Xeon).", "Together these used 4.2 vCPU-hours."]}}